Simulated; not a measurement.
{"formula": "TiMnIrSi", "space_group": "F-43m", "property": "band gap", "method": {"name": "HSE06, without phonons or spin–orbit coupling, but for the values that name the coupling", "program": "dft", "known_error": "In our tests on eight compounds of Cr, Fe, Co or Ni without moments, HSE06's gap was always wider than the measured one, by 0.5 to 2.3 eV, about as much as it lay above plain r²SCAN's."}, "notes": ["In our tests on eight semiconductors of Ru or Ir, HSE06's gaps were 0.3 eV wider than measured on average, and r²SCAN's were the nearer in six.", "The change that spin–orbit coupling makes to the gap is from HSE06 made self-consistent with it."], "structure": {"cell": {"a": 5.88}, "sites": [["Ti", "4a", 0, 0, 0], ["Mn", "4c", 0.25, 0.25, 0.25], ["Ir", "4d", 0.75, 0.75, 0.75], ["Si", "4b", 0.5, 0.5, 0.5]], "relaxed_in": "r²SCAN", "starting_structure": "a calculated one from the Open Quantum Materials Database"}, "values": {"band_gap_eV": 1.29, "gap_type": "indirect", "valence_top_at": "Γ", "conduction_bottom_at": "X", "least_direct_gap_eV": 1.91, "least_direct_gap_at": "X", "band_gap_with_spin_orbit_eV": 1.25, "least_direct_gap_with_spin_orbit_eV": 1.86}, "ground_state": {"method": "r²SCAN", "program": "dft", "energy_above_hull_meV_per_atom": 80, "band_gap_eV": 0.5, "band_gap_with_spin_orbit_eV": 0.5, "magnetic_order": "none"}, "run_times": {"this_property": ["HSE06 single point with band energies (4 atoms, 7×7×7 k-mesh, bands at 2 k-points): 15 s on 16 vCPUs (AMD EPYC).", "HSE06 single point (4 atoms, 4×4×4 k-mesh): 6 s on 16 vCPUs (AMD EPYC).", "HSE06+SOC single point (4 atoms, 4×4×4 k-mesh): 17 s on 16 vCPUs (AMD EPYC).", "Together these used 10 vCPU-minutes."]}}